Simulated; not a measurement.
{"material": "amorphous Al₂O₃", "defect": "interstitial H", "method": "These results are calculated by density functional theory, in the hybrid HSE06 unless a key names another functional. The film is modelled by 6 periodic cells, with no surface, which were chosen from 8 for a low energy and a wide gap. First the learned potential PET-MAD-S 1.6 quenched them from the melt at about 60 K/ps, with springs to keep hot anions from pairing. r²SCAN then aged each by keeping whichever of over 100 local disturbances lowered it, and r²SCAN+rVV10 relaxed it to zero stress. Plain r²SCAN then relaxed its atoms once more. Each site is a random hollow of a cell. The film only relaxes about the defect, and isn't melted or annealed with it, so an impurity that was there during growth may be bonded otherwise. The search can move the defect by a bond or more, and to another place at each charge. Our plane-wave PAW DFT code relaxed each charge at fixed volume and spin, first in r²SCAN (500 eV) from distorted starts and from the neighbouring charges' structures, and then in HSE06 (450 eV) from the best of those, at the k-point (¼, ¼, ¼), with Γ too for the band edges. Spin–orbit coupling and zero-point motion are left out. Charged cells have Kumagai and Oba's correction, and vertical levels that of Gake et al., both in our own code, with the film's dielectric constants from perturbation theory in r²SCAN, at Γ in one to three of its cells.", "known_error": "In our tests, mostly on vacancies, H and main-group guests in oxides and nitrides, a site's thermodynamic level in HSE06 moved by 0.05 eV in VASP at the same structures (root mean square), by 0.2 in a cell four times as large, and by 0.2 with 60% more starts, which moved a mean of six sites by 0.1. Most hardly moved, and a few by 1 eV or more. Those starts moved HSE06's vertical levels by 0.4 eV, and formation energies in both HSE06 and r²SCAN by 0.2, apart from two sites in Si₃N₄. Where we compared them, HSE06's gaps of such cells lay from about 1.5 eV under measured ones (SiO₂ and AlN) to about 1 over (Nb₂O₅), so whether a level near an edge is in a real film's gap isn't settled.", "check_against_measurements": "In HSE06, eleven vertical levels in amorphous oxides were 0.9 eV from measured absorption, photoemission and detrapping energies (root mean square), which misses our bar of 0.6, though an absorption also has the attraction that these leave out. The error in a change was 1.2 eV, against 2.1 for predicting none. HSE06's thermodynamic levels in two silicate glasses failed against redox potentials in melts: under 80% of pairs were in order, and changes were worse than predicting none. A melt compensates each charge and these cells don't, and the errors follow the defect's charge, by about 1 eV for each unit.", "definitions": "A level is the Fermi level at which two relaxed charges are equal in energy, whatever barrier lies between them. A vertical level keeps the atoms of its first charge, and has no attraction between electron and hole. Each method's edges are its own highest filled and lowest empty levels of the same cell with nothing added. They can be tail states, and they and the film's own traps can lie on the miscoordinated atoms that a fast quench leaves. U is the level at which a charge gains an electron less that at which it loses one. It is given only at sites where every carrier is on or beside the defect, so its mean needn't be the difference of the mean levels. A carrier counts as spread if under about half of it lies in a sphere of 15 atoms' volume. So small a cell can't hold a shallow, hydrogen-like state. A state with no unpaired electron is spin-restricted. Each method has its own state of each charge, which is the lowest that it found, except that one with a spread carrier has to be 0.7 eV lower to count, and one with a carrier trapped elsewhere 0.5 eV. Charges that weren't tried can be lower, as the film itself can trap further carriers. A bond is any contact within 0.45 Å of the covalent radii's sum that no third atom bridges at over 80°. Formation energies have the Fermi level at the method's own valence edge, and exchange atoms with H₂ molecules. They leave out what the glass itself gained, where undoing the defect shows a gain.", "charges_tried": ["+1", "0", "−1"], "sites": 12, "levels": [{"charges": "+1/0", "above_valence_edge_in_hse06_ev": {"mean": 5.5, "standard_deviation": 0.37, "sites": 12}, "below_conduction_edge_in_hse06_ev": {"mean": -0.04, "standard_deviation": 0.36, "sites": 12}, "above_valence_edge_by_site_in_hse06_ev": [5.59, 5.96, 5.41, 6.18, 5.47, 5.3, 5.64, 5.38, 5.4, 5.03, 5.85, 4.85], "above_valence_edge_in_r2scan_ev": {"mean": 4.44, "standard_deviation": 0.38, "sites": 12}, "notes_on_hse06": ["At 5 of the 12 sites it lies above the conduction edge, so charge 0 is at best metastable."]}, {"charges": "0/−1", "above_valence_edge_in_hse06_ev": {"mean": 2.25, "standard_deviation": 0.29, "sites": 12}, "below_conduction_edge_in_hse06_ev": {"mean": 3.21, "standard_deviation": 0.2, "sites": 12}, "above_valence_edge_by_site_in_hse06_ev": [2.62, 2.45, 2.23, 1.85, 2.08, 1.97, 2.7, 2.55, 2.23, 2.18, 1.83, 2.32], "above_valence_edge_in_r2scan_ev": {"mean": 1.45, "standard_deviation": 0.3, "sites": 12}}, {"charges": "+1/−1", "above_valence_edge_in_hse06_ev": {"mean": 3.88, "standard_deviation": 0.21, "sites": 12}, "below_conduction_edge_in_hse06_ev": {"mean": 1.59, "standard_deviation": 0.14, "sites": 12}, "above_valence_edge_by_site_in_hse06_ev": [4.1, 4.2, 3.82, 4.01, 3.77, 3.64, 4.17, 3.96, 3.82, 3.6, 3.84, 3.59], "above_valence_edge_in_r2scan_ev": {"mean": 2.95, "standard_deviation": 0.23, "sites": 12}}], "vertical_levels": [{"from_charge": "0", "to_charge": "+1", "above_valence_edge_in_hse06_ev": {"mean": 0.44, "standard_deviation": 1.04, "sites": 7}, "below_conduction_edge_in_hse06_ev": {"mean": 5.02, "standard_deviation": 1.12, "sites": 7}, "above_valence_edge_by_site_in_hse06_ev": [null, -0.7, null, 0.31, null, null, 0.48, -0.11, null, 0.46, 0.02, 2.61], "notes_on_hse06": ["At 5 of the 12 sites there is no value, as a carrier lay away from the defect, the orbital nearest the gap wasn't the defect's, the changed state wasn't found on it, or a calculation failed. The mean leaves such sites out.", "At 2 of the 12 sites it lies within the valence band."]}, {"from_charge": "0", "to_charge": "−1", "above_valence_edge_in_hse06_ev": {"mean": 5.06, "standard_deviation": 0.31, "sites": 9}, "below_conduction_edge_in_hse06_ev": {"mean": 0.41, "standard_deviation": 0.33, "sites": 9}, "above_valence_edge_by_site_in_hse06_ev": [4.98, 5.07, null, 4.96, 4.35, 5.1, 5.27, 5.03, null, 5.26, 5.49, null], "notes_on_hse06": ["At 3 of the 12 sites there is no value, as a carrier lay away from the defect, the orbital nearest the gap wasn't the defect's, the changed state wasn't found on it, or a calculation failed. The mean leaves such sites out.", "At 1 of the 12 sites it lies within the conduction band."]}, {"from_charge": "−1", "to_charge": "0", "above_valence_edge_in_hse06_ev": {"mean": 0.14, "standard_deviation": 0.26, "sites": 9}, "below_conduction_edge_in_hse06_ev": {"mean": 5.34, "standard_deviation": 0.2, "sites": 9}, "above_valence_edge_by_site_in_hse06_ev": [0.35, 0.2, 0.16, -0.15, null, null, null, 0.69, 0.16, -0.08, -0.05, -0.04], "notes_on_hse06": ["At 4 of the 12 sites it lies within the valence band.", "At 3 of the 12 sites there is no value, as a carrier lay away from the defect, the orbital nearest the gap wasn't the defect's, the changed state wasn't found on it, or a calculation failed. The mean leaves such sites out."]}], "u_by_charge_in_hse06_ev": {"0": {"mean": -3.26, "standard_deviation": 0.51, "sites": 12}}, "states_in_hse06": [{"charge": "+1", "sites_by_where_its_carriers_lie": {"on or beside the defect": 12}, "sites_where_it_is_the_lowest_of_the_charges_tried_somewhere_in_the_gap": 12, "sites_by_unpaired_electrons": {"0": 12}, "bonds_of_the_added_H": {"O": {"mean_number": 1.0, "mean_length_angstrom": 0.98}}, "formation_energy_in_hse06_ev": {"mean": -3.11, "standard_deviation": 0.24, "sites": 12}, "formation_energy_in_r2scan_ev": {"mean": -2.17, "standard_deviation": 0.25, "sites": 12}}, {"charge": "0", "sites_by_where_its_carriers_lie": {"on or beside the defect": 12}, "sites_where_it_is_the_lowest_of_the_charges_tried_somewhere_in_the_gap": 0, "sites_by_unpaired_electrons": {"1": 12}, "sites_by_element_with_most_spin": {"H": 12}, "spin_on_the_added_H_where_the_state_has_unpaired_electrons": {"mean": 0.6, "standard_deviation": 0.21, "sites": 12}, "bonds_of_the_added_H": {"O": {"mean_number": 0.2, "mean_length_angstrom": 1.01}, "Al": {"mean_number": 0.1, "mean_length_angstrom": 1.83}}, "formation_energy_in_hse06_ev": {"mean": 2.39, "standard_deviation": 0.24, "sites": 12}, "formation_energy_in_r2scan_ev": {"mean": 2.27, "standard_deviation": 0.22, "sites": 12}}, {"charge": "−1", "sites_where_it_is_the_lowest_of_the_charges_tried_somewhere_in_the_gap": 12, "sites_by_unpaired_electrons": {"0": 12}, "bonds_of_the_added_H": {"Al": {"mean_number": 1.8, "mean_length_angstrom": 1.75}}, "formation_energy_in_hse06_ev": {"mean": 4.64, "standard_deviation": 0.3, "sites": 12}, "formation_energy_in_r2scan_ev": {"mean": 3.72, "standard_deviation": 0.31, "sites": 12}}], "film": {"cells": 6, "atoms_in_a_cell": {"Al": 44, "O": 66}, "atoms_of_all_its_cells_by_number_of_bonds_in_r2scan": {"Al": {"4": 123, "5": 122, "6": 19}, "O": {"2": 13, "3": 342, "4": 41}}, "density_in_r2scan_rvv10_g_per_cm3": 3.18, "static_dielectric_constant_in_r2scan": 7.95, "electronic_dielectric_constant_in_r2scan": 2.79, "gap_in_hse06_ev": 5.46, "gap_in_r2scan_ev": 4.36, "cells_found_to_trap_one_hole_stably_with_nothing_added_in_hse06": "6 of 6", "level_of_that_hole_above_valence_edge_in_hse06_ev": {"mean": 0.62, "standard_deviation": 0.25, "sites": 6}, "cells_found_to_trap_one_electron_stably_with_nothing_added_in_hse06": "0 of 6"}, "run_times": ["a batch of r²SCAN relaxations in our DFT code, 234 runs (110 to 111 atoms): 10 to 739 s each on 16 vCPUs (AMD EPYC).", "a batch of r²SCAN single points in our DFT code, 6 runs (110 atoms): 9 to 12 s each on 16 vCPUs (AMD EPYC).", "a batch of HSE06 relaxations in our DFT code, 59 runs (2 to 111 atoms): 13 to 353 s each on 16 vCPUs (AMD EPYC).", "a batch of HSE06 single points in our DFT code, 18 runs (110 to 111 atoms): 19 to 2,496 s each on 16 vCPUs (AMD EPYC)."]}